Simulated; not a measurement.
{"material": "amorphous Ga₀.₅Si₀.₅O₁.₅N₀.₁₇ on 4H-SiC", "family": "amorphous insulators on GaN and silicon carbide", "design": {"channel": "4H-SiC", "host": "Si", "guest": "Ga", "share": 0.5, "nitrogen": 0.1}, "what": "one periodic stack of amorphous Ga₀.₅Si₀.₅O₁.₅N₀.₁₇ and 4H-SiC(0001), with two interfaces", "formula": "Ga21C120H24N7O75Si141", "method": "Quenched from the melt with the learned potential PET-MAD, and partly relaxed in r²SCAN with the channel's inner planes held. The barriers use this stack's line-up, HSE06 edges for the channel, and dielectric-dependent PBE0 edges for the vibrating glass. The channel is two mirrored halves, whose backs are capped with hydrogen and face each other across a gap.", "check_against_measurements": {"summary": "Barriers for holes were compared with 18 photoemission values from three groups, mostly of simple oxides on GaN. A change of insulator within one group's values was 0.63 eV off, against 1.03 eV for predicting no change, but among the metal oxides alone it was hardly better than predicting no change. Barriers for electrons failed the same check (1.6 eV off, no better than no change), and oxynitrides, the interface's own dipole and the other properties are unchecked.", "properties": {"barrier for holes": {"bar": "missed, with an error in a change of 0.63 eV, where 0.5 was allowed and predicting no change gives 1.03", "least_change_taken_as_resolved": "0.65 eV"}}, "failed": {"barrier for electrons": "an error in a change of 1.63 eV, against a bar of 0.50 and 1.60 for predicting no change"}}, "known_limit": "Against 12 measured cases on GaN and SiC, ten of this method's conduction edges were within about 0.8 eV, as often high as low. MgO's was about 3 eV too low, and that of an oxide of Al and Ti 1.5 eV too high. So a change in the barrier for electrons between insulators was no better than predicting none.", "caveats": ["By our own rule, a cell is partly crystallised if its cations' strongest Bragg peak is over half a perfect crystal's. Glassy ones have 0.15 to 0.4 of it, and some lie between.", "The hybrid's gaps of these glasses can miss those of real films by about 2 eV either way. Silica's is 9.9 eV against a measured 8.9 (Afanas'ev and Stesmans, 2000), and MgO's barriers on GaN are 2.3 eV for holes and 0.1 for electrons, against a measured 1.2 and 2.8 (Supardan and colleagues, 2019)."], "against_photoemission": "This very pair wasn't compared. In the check's SiO₂ on 4H-SiC, the insulator's conduction edge over the channel's valence edge is 0.13 eV above one group's measured value, and the barrier for holes is 0.88 eV above one group's measured value. Nitrogen moves the valence edge, and this design may miss by another amount.", "quench_ps": 13.8, "partly_crystallised": false, "strongest_bragg_peak_of_the_cations": 0.269, "barriers_ev": {"electrons": 1.672, "holes": 1.559}, "r2scan_gap_at_one_k_point_ev": 0.681, "largest_force_left_ev_angstrom": 0.147, "structure_from_learned_potential": {"lattice_angstrom": [[9.228, 5.328, 0.0], [-9.228, 5.328, 0.0], [0.0, 0.0, 46.081]], "sites_fractional": [["Si", 0.0032, 0.5006, 0.5954], ["Si", 0.1703, 0.8421, 0.5951], ["Si", 0.9987, 0.0021, 0.5936], ["Si", 0.1625, 0.3343, 0.5945], ["Si", 0.3346, 0.6742, 0.5969], ["Si", 0.3318, 0.1744, 0.5947], ["Si", 0.498, 0.5046, 0.5951], ["Si", 0.669, 0.8334, 0.5958], ["Si", 0.5053, 0.0083, 0.5972], ["Si", 0.6637, 0.3311, 0.5961], ["Si", 0.8339, 0.6689, 0.5876], ["Si", 0.8311, 0.1607, 0.5935], ["C", 0.1666, 0.6711, 0.5822], ["C", 0.3378, 0.0067, 0.582], ["C", 0.1647, 0.1689, 0.5804], ["C", 0.3313, 0.5034, 0.5819], ["C", 0.5032, 0.8385, 0.5829], ["C", 0.5018, 0.3387, 0.5817], ["C", 0.6663, 0.6676, 0.5806], ["C", 0.8317, 0.9967, 0.5796], ["C", 0.6681, 0.1695, 0.5811], ["C", 0.8335, 0.4999, 0.5831], ["C", 0.0012, 0.8353, 0.5804], ["C", 0.9965, 0.3329, 0.5806], ["Si", 0.1672, 0.6674, 0.5407], ["Si", 0.3349, 0.0012, 0.5406], ["Si", 0.1663, 0.1674, 0.5398], ["Si", 0.3327, 0.5005, 0.5406], ["Si", 0.5006, 0.8349, 0.5411], ["Si", 0.5, 0.3339, 0.5404], ["Si", 0.6661, 0.6671, 0.5392], ["Si", 0.8327, 0.9993, 0.5395], ["Si", 0.6663, 0.1665, 0.5402], ["Si", 0.8332, 0.4989, 0.5399], ["Si", 0.0007, 0.8341, 0.5391], ["Si", 0.9995, 0.333, 0.5399], ["C", 0.1667, 0.5, 0.5265], ["C", 0.3333, 0.8333, 0.5265], ["C", 0.1667, 1.0, 0.5265], ["C", 0.3333, 0.3333, 0.5265], ["C", 0.5, 0.6667, 0.5265], ["C", 0.5, 0.1667, 0.5265], ["C", 0.6667, 0.5, 0.5265], ["C", 0.8333, 0.8333, 0.5265], ["C", 0.6667, 1.0, 0.5265], ["C", 0.8333, 0.3333, 0.5265], ["C", 0.0, 0.6667, 0.5265], ["C", 0.0, 0.1667, 0.5265], ["Si", 0.1667, 0.5, 0.4854], ["Si", 0.3333, 0.8333, 0.4854], ["Si", 0.1667, 1.0, 0.4854], ["Si", 0.3333, 0.3333, 0.4854], ["Si", 0.5, 0.6667, 0.4854], ["Si", 0.5, 0.1667, 0.4854], ["Si", 0.6667, 0.5, 0.4854], ["Si", 0.8333, 0.8333, 0.4854], ["Si", 0.6667, 1.0, 0.4854], ["Si", 0.8333, 0.3333, 0.4854], ["Si", 0.0, 0.6667, 0.4854], ["Si", 0.0, 0.1667, 0.4854], ["C", 0.1667, 0.6667, 0.4717], ["C", 0.3333, 0.0, 0.4717], ["C", 0.1667, 0.1667, 0.4717], ["C", 0.3333, 0.5, 0.4717], ["C", 0.5, 0.8333, 0.4717], ["C", 0.5, 0.3333, 0.4717], ["C", 0.6667, 0.6667, 0.4717], ["C", 0.8333, 0.0, 0.4717], ["C", 0.6667, 0.1667, 0.4717], ["C", 0.8333, 0.5, 0.4717], ["C", 0.0, 0.8333, 0.4717], ["C", 0.0, 0.3333, 0.4717], ["Si", 0.1667, 0.6667, 0.4308], ["Si", 0.3333, 0.0, 0.4308], ["Si", 0.1667, 0.1667, 0.4308], ["Si", 0.3333, 0.5, 0.4308], ["Si", 0.5, 0.8333, 0.4308], ["Si", 0.5, 0.3333, 0.4308], ["Si", 0.6667, 0.6667, 0.4308], ["Si", 0.8333, 0.0, 0.4308], ["Si", 0.6667, 0.1667, 0.4308], ["Si", 0.8333, 0.5, 0.4308], ["Si", 0.0, 0.8333, 0.4308], ["Si", 0.0, 0.3333, 0.4308], ["C", 1.0, 0.5, 0.4172], ["C", 0.1667, 0.8333, 0.4172], ["C", 0.0, 0.0, 0.4172], ["C", 0.1667, 0.3333, 0.4172], ["C", 0.3333, 0.6667, 0.4172], ["C", 0.3333, 0.1667, 0.4172], ["C", 0.5, 0.5, 0.4172], ["C", 0.6667, 0.8333, 0.4172], ["C", 0.5, 1.0, 0.4172], ["C", 0.6667, 0.3333, 0.4172], ["C", 0.8333, 0.6667, 0.4172], ["C", 0.8333, 0.1667, 0.4172], ["Si", 1.0, 0.5, 0.3761], ["Si", 0.1667, 0.8333, 0.3761], ["Si", 0.0, 0.0, 0.3761], ["Si", 0.1667, 0.3333, 0.3761], ["Si", 0.3333, 0.6667, 0.3761], ["Si", 0.3333, 0.1667, 0.3761], ["Si", 0.5, 0.5, 0.3761], ["Si", 0.6667, 0.8333, 0.3761], ["Si", 0.5, 1.0, 0.3761], ["Si", 0.6667, 0.3333, 0.3761], ["Si", 0.8333, 0.6667, 0.3761], ["Si", 0.8333, 0.1667, 0.3761], ["C", 0.1667, 0.6667, 0.3625], ["C", 0.3333, 0.0, 0.3625], ["C", 0.1667, 0.1667, 0.3625], ["C", 0.3333, 0.5, 0.3625], ["C", 0.5, 0.8333, 0.3625], ["C", 0.5, 0.3333, 0.3625], ["C", 0.6667, 0.6667, 0.3625], ["C", 0.8333, 0.0, 0.3625], ["C", 0.6667, 0.1667, 0.3625], ["C", 0.8333, 0.5, 0.3625], ["C", 0.0, 0.8333, 0.3625], ["C", 0.0, 0.3333, 0.3625], ["H", 0.1667, 0.6667, 0.3392], ["H", 0.3333, 0.0, 0.3392], ["H", 0.1667, 0.1667, 0.3392], ["H", 0.3333, 0.5, 0.3392], ["H", 0.5, 0.8333, 0.3392], ["H", 0.5, 0.3333, 0.3392], ["H", 0.6667, 0.6667, 0.3392], ["H", 0.8333, 0.0, 0.3392], ["H", 0.6667, 0.1667, 0.3392], ["H", 0.8333, 0.5, 0.3392], ["H", 0.0, 0.8333, 0.3392], ["H", 0.0, 0.3333, 0.3392], ["Si", 0.9961, 0.496, 0.0019], ["Si", 0.1711, 0.8315, 0.0001], ["Si", 0.9995, 0.004, 1.0], ["Si", 0.1646, 0.3343, 0.001], ["Si", 0.3332, 0.6686, 0.0006], ["Si", 0.3313, 0.1662, 0.9999], ["Si", 0.497, 0.5026, 0.9984], ["Si", 0.6688, 0.8362, 0.0001], ["Si", 0.4978, 0.0048, 0.9988], ["Si", 0.6628, 0.3328, 0.9995], ["Si", 0.8385, 0.6675, 0.9986], ["Si", 0.8318, 0.1657, 0.0017], ["C", 0.1651, 0.6642, 0.0143], ["C", 0.3324, 0.0011, 0.014], ["C", 0.1663, 0.1681, 0.0135], ["C", 0.3325, 0.5017, 0.0135], ["C", 0.5007, 0.8364, 0.0127], ["C", 0.4973, 0.3351, 0.0127], ["C", 0.6683, 0.6671, 0.0118], ["C", 0.8337, 0.0002, 0.0149], ["C", 0.6657, 0.1683, 0.0134], ["C", 0.8306, 0.4996, 0.0135], ["C", 0.003, 0.8362, 0.0124], ["C", 0.9985, 0.3322, 0.0147], ["Si", 0.1665, 0.6665, 0.055], ["Si", 0.3331, 0.0002, 0.0546], ["Si", 0.1665, 0.1665, 0.0547], ["Si", 0.3334, 0.5004, 0.0546], ["Si", 0.5002, 0.8342, 0.0543], ["Si", 0.4994, 0.3338, 0.0542], ["Si", 0.667, 0.6665, 0.0539], ["Si", 0.8335, 0.9998, 0.0552], ["Si", 0.666, 0.1668, 0.0545], ["Si", 0.8324, 0.5, 0.0546], ["Si", 0.0005, 0.8341, 0.0542], ["Si", 0.9997, 0.333, 0.0553], ["C", 0.1667, 0.5, 0.0682], ["C", 0.3333, 0.8333, 0.0682], ["C", 0.1667, 1.0, 0.0682], ["C", 0.3333, 0.3333, 0.0682], ["C", 0.5, 0.6667, 0.0682], ["C", 0.5, 0.1667, 0.0682], ["C", 0.6667, 0.5, 0.0682], ["C", 0.8333, 0.8333, 0.0682], ["C", 0.6667, 1.0, 0.0682], ["C", 0.8333, 0.3333, 0.0682], ["C", 0.0, 0.6667, 0.0682], ["C", 0.0, 0.1667, 0.0682], ["Si", 0.1667, 0.5, 0.1093], ["Si", 0.3333, 0.8333, 0.1093], ["Si", 0.1667, 1.0, 0.1093], ["Si", 0.3333, 0.3333, 0.1093], ["Si", 0.5, 0.6667, 0.1093], ["Si", 0.5, 0.1667, 0.1093], ["Si", 0.6667, 0.5, 0.1093], ["Si", 0.8333, 0.8333, 0.1093], ["Si", 0.6667, 1.0, 0.1093], ["Si", 0.8333, 0.3333, 0.1093], ["Si", 0.0, 0.6667, 0.1093], ["Si", 0.0, 0.1667, 0.1093], ["C", 0.1667, 0.6667, 0.123], ["C", 0.3333, 0.0, 0.123], ["C", 0.1667, 0.1667, 0.123], ["C", 0.3333, 0.5, 0.123], ["C", 0.5, 0.8333, 0.123], ["C", 0.5, 0.3333, 0.123], ["C", 0.6667, 0.6667, 0.123], ["C", 0.8333, 0.0, 0.123], ["C", 0.6667, 0.1667, 0.123], ["C", 0.8333, 0.5, 0.123], ["C", 0.0, 0.8333, 0.123], ["C", 0.0, 0.3333, 0.123], ["Si", 0.1667, 0.6667, 0.1639], ["Si", 0.3333, 0.0, 0.1639], ["Si", 0.1667, 0.1667, 0.1639], ["Si", 0.3333, 0.5, 0.1639], ["Si", 0.5, 0.8333, 0.1639], ["Si", 0.5, 0.3333, 0.1639], ["Si", 0.6667, 0.6667, 0.1639], ["Si", 0.8333, 0.0, 0.1639], ["Si", 0.6667, 0.1667, 0.1639], ["Si", 0.8333, 0.5, 0.1639], ["Si", 0.0, 0.8333, 0.1639], ["Si", 0.0, 0.3333, 0.1639], ["C", 1.0, 0.5, 0.1775], ["C", 0.1667, 0.8333, 0.1775], ["C", 0.0, 0.0, 0.1775], ["C", 0.1667, 0.3333, 0.1775], ["C", 0.3333, 0.6667, 0.1775], ["C", 0.3333, 0.1667, 0.1775], ["C", 0.5, 0.5, 0.1775], ["C", 0.6667, 0.8333, 0.1775], ["C", 0.5, 1.0, 0.1775], ["C", 0.6667, 0.3333, 0.1775], ["C", 0.8333, 0.6667, 0.1775], ["C", 0.8333, 0.1667, 0.1775], ["Si", 1.0, 0.5, 0.2186], ["Si", 0.1667, 0.8333, 0.2186], ["Si", 0.0, 0.0, 0.2186], ["Si", 0.1667, 0.3333, 0.2186], ["Si", 0.3333, 0.6667, 0.2186], ["Si", 0.3333, 0.1667, 0.2186], ["Si", 0.5, 0.5, 0.2186], ["Si", 0.6667, 0.8333, 0.2186], ["Si", 0.5, 1.0, 0.2186], ["Si", 0.6667, 0.3333, 0.2186], ["Si", 0.8333, 0.6667, 0.2186], ["Si", 0.8333, 0.1667, 0.2186], ["C", 0.1667, 0.6667, 0.2322], ["C", 0.3333, 0.0, 0.2322], ["C", 0.1667, 0.1667, 0.2322], ["C", 0.3333, 0.5, 0.2322], ["C", 0.5, 0.8333, 0.2322], ["C", 0.5, 0.3333, 0.2322], ["C", 0.6667, 0.6667, 0.2322], ["C", 0.8333, 0.0, 0.2322], ["C", 0.6667, 0.1667, 0.2322], ["C", 0.8333, 0.5, 0.2322], ["C", 0.0, 0.8333, 0.2322], ["C", 0.0, 0.3333, 0.2322], ["H", 0.1667, 0.6667, 0.2555], ["H", 0.3333, 0.0, 0.2555], ["H", 0.1667, 0.1667, 0.2555], ["H", 0.3333, 0.5, 0.2555], ["H", 0.5, 0.8333, 0.2555], ["H", 0.5, 0.3333, 0.2555], ["H", 0.6667, 0.6667, 0.2555], ["H", 0.8333, 0.0, 0.2555], ["H", 0.6667, 0.1667, 0.2555], ["H", 0.8333, 0.5, 0.2555], ["H", 0.0, 0.8333, 0.2555], ["H", 0.0, 0.3333, 0.2555], ["O", 0.8506, 0.017, 0.6792], ["Si", 0.5995, 0.6635, 0.6535], ["O", 0.3672, 0.6791, 0.8653], ["O", 0.8481, 0.8814, 0.816], ["O", 0.8353, 0.1504, 0.9662], ["Si", 0.8748, 0.1552, 0.8949], ["Ga", 0.5412, 0.6262, 0.7172], ["O", 0.7722, 0.2115, 0.8795], ["O", 0.0086, 0.2731, 0.9142], ["N", 0.9901, 0.0106, 0.9605], ["Ga", 0.3722, 0.042, 0.9366], ["Si", 0.6177, 0.4845, 0.8349], ["O", 0.3281, 0.6732, 0.9648], ["O", 0.3843, 0.239, 0.7664], ["O", 0.8042, 0.7039, 0.7733], ["Ga", 0.522, 0.9552, 0.816], ["Ga", 0.2276, 0.3826, 0.7009], ["O", 0.6826, 0.6002, 0.6723], ["Ga", 0.0816, 0.4121, 0.9405], ["O", 0.3321, 0.4493, 0.7744], ["Si", 0.2578, 0.7399, 0.9425], ["O", 0.7309, 0.0515, 0.8137], ["O", 0.6048, 0.3425, 0.8505], ["O", 0.5225, 0.0363, 0.6327], ["O", 0.7834, 0.6237, 0.831], ["O", 0.0061, 0.4864, 0.6309], ["O", 0.1425, 0.3356, 0.6296], ["O", 0.2707, 0.7995, 0.6916], ["O", 0.8127, 0.1678, 0.7225], ["O", 0.9068, 0.5595, 0.7883], ["Ga", 0.9397, 0.5807, 0.9358], ["O", 0.5275, 0.5399, 0.8554], ["O", 0.3243, 0.2033, 0.6287], ["O", 0.5443, 0.1056, 0.7332], ["O", 0.3405, 0.5412, 0.722], ["O", 0.4304, 0.7539, 0.8128], ["O", 0.4905, 0.6227, 0.9087], ["Si", 0.4655, 0.4094, 0.7712], ["O", 0.9911, 0.7456, 0.9138], ["Ga", 0.0424, 0.8718, 0.9459], ["Ga", 0.368, 0.8518, 0.8783], ["O", 0.173, 0.0512, 0.6734], ["N", 0.9354, 0.1142, 0.8649], ["O", 0.1899, 0.5022, 0.6746], ["Ga", 0.8239, 0.5474, 0.7513], ["O", 0.489, 0.0185, 0.9642], ["Si", 0.0008, 0.4958, 0.804], ["O", 0.7431, 0.7656, 0.7165], ["O", 0.8678, 0.6734, 0.9631], ["O", 0.5499, 0.4489, 0.8025], ["Ga", 0.847, 0.7024, 0.6954], ["Si", 0.0679, 0.403, 0.651], ["O", 0.1478, 0.6308, 0.8213], ["Ga", 0.206, 0.833, 0.7838], ["Si", 0.8246, 0.0065, 0.9507], ["Si", 0.8612, 0.0251, 0.7984], ["O", 0.8126, 0.4162, 0.9179], ["O", 0.0084, 0.1721, 0.8075], ["Ga", 0.8454, 0.9168, 0.8577], ["O", 0.3682, 0.8605, 0.9188], ["Ga", 0.8854, 0.216, 0.8397], ["O", 0.9491, 0.2873, 0.6721], ["N", 0.1903, 0.0158, 0.9166], ["Ga", 0.3309, 0.6993, 0.6712], ["Si", 0.8362, 0.9916, 0.6446], ["O", 0.5011, 0.0081, 0.8559], ["Ga", 0.7368, 0.8123, 0.7542], ["Si", 0.5825, 0.1801, 0.6547], ["Si", 0.3198, 0.1984, 0.6643], ["Si", 0.5206, 0.6627, 0.8743], ["Ga", 0.3442, 0.632, 0.7578], ["N", 0.9866, 0.9915, 0.6304], ["O", 0.1987, 0.839, 0.8711], ["O", 0.3344, 0.6927, 0.6312], ["Si", 0.4625, 0.4832, 0.9283], ["O", 0.1566, 0.3287, 0.9654], ["O", 0.979, 0.8768, 0.8694], ["O", 0.0735, 0.2191, 0.7129], ["O", 0.5067, 0.536, 0.6296], ["O", 0.6546, 0.8189, 0.8684], ["O", 0.3047, 0.3534, 0.9197], ["Ga", 0.4019, 0.0862, 0.7562], ["O", 0.4488, 0.1701, 0.6721], ["O", 0.6592, 0.3169, 0.6314], ["O", 0.6845, 0.2036, 0.6819], ["O", 0.3225, 0.1619, 0.9639], ["O", 0.9555, 0.6722, 0.7232], ["O", 0.7533, 0.3802, 0.7309], ["O", 0.9833, 0.4762, 0.9664], ["O", 0.6918, 0.8593, 0.9647], ["O", 0.2169, 0.9385, 0.7479], ["O", 0.1693, 0.8767, 0.6293], ["O", 0.0595, 0.8307, 0.8052], ["Si", 0.6495, 0.3451, 0.9293], ["O", 0.0504, 0.4167, 0.7809], ["Ga", 0.1746, 0.7699, 0.7253], ["O", 0.5737, 0.502, 0.7445], ["Si", 0.0766, 0.9236, 0.6509], ["N", 0.2151, 0.6958, 0.7593], ["O", 0.9678, 0.777, 0.6659], ["O", 0.9032, 0.3832, 0.8293], ["O", 0.8216, 0.1228, 0.6282], ["O", 0.1379, 0.5965, 0.9241], ["Si", 0.0963, 0.8775, 0.8898], ["Ga", 0.1878, 0.1791, 0.9368], ["Ga", 0.599, 0.1996, 0.872], ["O", 0.2513, 0.4586, 0.829], ["O", 0.5017, 0.6883, 0.6782], ["O", 0.3439, 0.3416, 0.6797], ["O", 0.5385, 0.1878, 0.9128], ["N", 0.6895, 0.8263, 0.6334], ["N", 0.1787, 0.8209, 0.9626], ["Ga", 0.1623, 0.35, 0.7962], ["O", 0.5419, 0.744, 0.751], ["O", 0.591, 0.4517, 0.9198], ["Si", 0.2943, 0.6249, 0.8303], ["O", 0.4851, 0.5147, 0.9633], ["Si", 0.9203, 0.1706, 0.6979], ["Si", 0.6932, 0.2196, 0.7181], ["Si", 0.8864, 0.7345, 0.8052], ["O", 0.4021, 0.99, 0.793], ["O", 0.8445, 0.9962, 0.7649], ["O", 0.6507, 0.3292, 0.9643], ["O", 0.7948, 0.0134, 0.9169]]}, "structure_after_r2scan": {"lattice_angstrom": [[9.228, 5.328, 0.0], [-9.228, 5.328, 0.0], [0.0, 0.0, 46.081]], "sites_fractional": [["Si", 0.0024, 0.4977, 0.5957], ["Si", 0.1698, 0.84, 0.595], ["Si", 0.9985, 0.9998, 0.5939], ["Si", 0.1625, 0.3326, 0.5944], ["Si", 0.3344, 0.6717, 0.5972], ["Si", 0.3318, 0.1724, 0.5945], ["Si", 0.4974, 0.5014, 0.5947], ["Si", 0.6676, 0.8305, 0.5958], ["Si", 0.5038, 0.0061, 0.597], ["Si", 0.664, 0.3288, 0.596], ["Si", 0.8334, 0.6671, 0.5878], ["Si", 0.8304, 0.1578, 0.5938], ["C", 0.166, 0.6688, 0.5825], ["C", 0.3369, 0.0048, 0.5818], ["C", 0.1645, 0.167, 0.5805], ["C", 0.331, 0.5014, 0.5818], ["C", 0.5022, 0.8365, 0.5829], ["C", 0.5019, 0.3363, 0.5816], ["C", 0.6655, 0.6653, 0.5803], ["C", 0.8317, 0.9947, 0.5797], ["C", 0.6681, 0.1672, 0.5811], ["C", 0.8334, 0.4984, 0.5831], ["C", 0.0009, 0.8335, 0.5803], ["C", 0.9958, 0.3305, 0.5807], ["Si", 0.1672, 0.667, 0.541], ["Si", 0.3349, 0.0009, 0.5407], ["Si", 0.166, 0.167, 0.54], ["Si", 0.3324, 0.5001, 0.5407], ["Si", 0.5007, 0.8347, 0.5412], ["Si", 0.5, 0.3334, 0.5405], ["Si", 0.6661, 0.6668, 0.5392], ["Si", 0.8327, 0.999, 0.5397], ["Si", 0.6662, 0.1661, 0.5404], ["Si", 0.8333, 0.4989, 0.5399], ["Si", 0.0004, 0.8337, 0.5392], ["Si", 0.9993, 0.3326, 0.5401], ["C", 0.1667, 0.5, 0.5265], ["C", 0.3333, 0.8333, 0.5265], ["C", 0.1667, 1.0, 0.5265], ["C", 0.3333, 0.3333, 0.5265], ["C", 0.5, 0.6667, 0.5265], ["C", 0.5, 0.1667, 0.5265], ["C", 0.6667, 0.5, 0.5265], ["C", 0.8333, 0.8333, 0.5265], ["C", 0.6667, 1.0, 0.5265], ["C", 0.8333, 0.3333, 0.5265], ["C", 0.0, 0.6667, 0.5265], ["C", 0.0, 0.1667, 0.5265], ["Si", 0.1667, 0.5, 0.4854], ["Si", 0.3333, 0.8333, 0.4854], ["Si", 0.1667, 1.0, 0.4854], ["Si", 0.3333, 0.3333, 0.4854], ["Si", 0.5, 0.6667, 0.4854], ["Si", 0.5, 0.1667, 0.4854], ["Si", 0.6667, 0.5, 0.4854], ["Si", 0.8333, 0.8333, 0.4854], ["Si", 0.6667, 1.0, 0.4854], ["Si", 0.8333, 0.3333, 0.4854], ["Si", 0.0, 0.6667, 0.4854], ["Si", 0.0, 0.1667, 0.4854], ["C", 0.1667, 0.6667, 0.4717], ["C", 0.3333, 0.0, 0.4717], ["C", 0.1667, 0.1667, 0.4717], ["C", 0.3333, 0.5, 0.4717], ["C", 0.5, 0.8333, 0.4717], ["C", 0.5, 0.3333, 0.4717], ["C", 0.6667, 0.6667, 0.4717], ["C", 0.8333, 0.0, 0.4717], ["C", 0.6667, 0.1667, 0.4717], ["C", 0.8333, 0.5, 0.4717], ["C", 0.0, 0.8333, 0.4717], ["C", 0.0, 0.3333, 0.4717], ["Si", 0.1667, 0.6667, 0.4308], ["Si", 0.3333, 0.0, 0.4308], ["Si", 0.1667, 0.1667, 0.4308], ["Si", 0.3333, 0.5, 0.4308], ["Si", 0.5, 0.8333, 0.4308], ["Si", 0.5, 0.3333, 0.4308], ["Si", 0.6667, 0.6667, 0.4308], ["Si", 0.8333, 0.0, 0.4308], ["Si", 0.6667, 0.1667, 0.4308], ["Si", 0.8333, 0.5, 0.4308], ["Si", 0.0, 0.8333, 0.4308], ["Si", 0.0, 0.3333, 0.4308], ["C", 1.0, 0.5, 0.4172], ["C", 0.1667, 0.8333, 0.4172], ["C", 0.0, 0.0, 0.4172], ["C", 0.1667, 0.3333, 0.4172], ["C", 0.3333, 0.6667, 0.4172], ["C", 0.3333, 0.1667, 0.4172], ["C", 0.5, 0.5, 0.4172], ["C", 0.6667, 0.8333, 0.4172], ["C", 0.5, 1.0, 0.4172], ["C", 0.6667, 0.3333, 0.4172], ["C", 0.8333, 0.6667, 0.4172], ["C", 0.8333, 0.1667, 0.4172], ["Si", 1.0, 0.5, 0.3761], ["Si", 0.1667, 0.8333, 0.3761], ["Si", 0.0, 0.0, 0.3761], ["Si", 0.1667, 0.3333, 0.3761], ["Si", 0.3333, 0.6667, 0.3761], ["Si", 0.3333, 0.1667, 0.3761], ["Si", 0.5, 0.5, 0.3761], ["Si", 0.6667, 0.8333, 0.3761], ["Si", 0.5, 1.0, 0.3761], ["Si", 0.6667, 0.3333, 0.3761], ["Si", 0.8333, 0.6667, 0.3761], ["Si", 0.8333, 0.1667, 0.3761], ["C", 0.1667, 0.6667, 0.3625], ["C", 0.3333, 0.0, 0.3625], ["C", 0.1667, 0.1667, 0.3625], ["C", 0.3333, 0.5, 0.3625], ["C", 0.5, 0.8333, 0.3625], ["C", 0.5, 0.3333, 0.3625], ["C", 0.6667, 0.6667, 0.3625], ["C", 0.8333, 0.0, 0.3625], ["C", 0.6667, 0.1667, 0.3625], ["C", 0.8333, 0.5, 0.3625], ["C", 0.0, 0.8333, 0.3625], ["C", 0.0, 0.3333, 0.3625], ["H", 0.1667, 0.6667, 0.3392], ["H", 0.3333, 0.0, 0.3392], ["H", 0.1667, 0.1667, 0.3392], ["H", 0.3333, 0.5, 0.3392], ["H", 0.5, 0.8333, 0.3392], ["H", 0.5, 0.3333, 0.3392], ["H", 0.6667, 0.6667, 0.3392], ["H", 0.8333, 0.0, 0.3392], ["H", 0.6667, 0.1667, 0.3392], ["H", 0.8333, 0.5, 0.3392], ["H", 0.0, 0.8333, 0.3392], ["H", 0.0, 0.3333, 0.3392], ["Si", 0.9961, 0.4934, 0.0017], ["Si", 0.171, 0.8287, 1.0], ["Si", 0.0004, 0.002, 0.0], ["Si", 0.1654, 0.3329, 0.0007], ["Si", 0.334, 0.6666, 0.0008], ["Si", 0.3316, 0.164, 0.9997], ["Si", 0.4975, 0.5, 0.9985], ["Si", 0.6686, 0.8339, 0.0003], ["Si", 0.4982, 0.0025, 0.9988], ["Si", 0.6632, 0.3305, 0.9994], ["Si", 0.8382, 0.665, 0.9986], ["Si", 0.8322, 0.1635, 0.0014], ["C", 0.1652, 0.6618, 0.0143], ["C", 0.3323, 0.9989, 0.0139], ["C", 0.167, 0.1668, 0.0134], ["C", 0.3333, 0.4999, 0.0135], ["C", 0.5011, 0.8346, 0.0129], ["C", 0.4979, 0.3329, 0.0126], ["C", 0.6682, 0.6649, 0.0119], ["C", 0.8341, 0.9985, 0.0149], ["C", 0.6664, 0.1665, 0.0133], ["C", 0.8307, 0.4974, 0.0134], ["C", 0.003, 0.8342, 0.0125], ["C", 0.9987, 0.33, 0.0146], ["Si", 0.1664, 0.6659, 0.0549], ["Si", 0.3331, 0.9999, 0.0545], ["Si", 0.1666, 0.1664, 0.0545], ["Si", 0.3334, 0.5, 0.0545], ["Si", 0.5003, 0.8339, 0.0542], ["Si", 0.4995, 0.3333, 0.0541], ["Si", 0.667, 0.666, 0.0538], ["Si", 0.8337, 0.9996, 0.0551], ["Si", 0.6663, 0.1665, 0.0544], ["Si", 0.8323, 0.4994, 0.0545], ["Si", 0.0007, 0.8338, 0.0541], ["Si", 0.9997, 0.3326, 0.0551], ["C", 0.1667, 0.5, 0.0682], ["C", 0.3333, 0.8333, 0.0682], ["C", 0.1667, 1.0, 0.0682], ["C", 0.3333, 0.3333, 0.0682], ["C", 0.5, 0.6667, 0.0682], ["C", 0.5, 0.1667, 0.0682], ["C", 0.6667, 0.5, 0.0682], ["C", 0.8333, 0.8333, 0.0682], ["C", 0.6667, 1.0, 0.0682], ["C", 0.8333, 0.3333, 0.0682], ["C", 0.0, 0.6667, 0.0682], ["C", 0.0, 0.1667, 0.0682], ["Si", 0.1667, 0.5, 0.1093], ["Si", 0.3333, 0.8333, 0.1093], ["Si", 0.1667, 1.0, 0.1093], ["Si", 0.3333, 0.3333, 0.1093], ["Si", 0.5, 0.6667, 0.1093], ["Si", 0.5, 0.1667, 0.1093], ["Si", 0.6667, 0.5, 0.1093], ["Si", 0.8333, 0.8333, 0.1093], ["Si", 0.6667, 1.0, 0.1093], ["Si", 0.8333, 0.3333, 0.1093], ["Si", 0.0, 0.6667, 0.1093], ["Si", 0.0, 0.1667, 0.1093], ["C", 0.1667, 0.6667, 0.123], ["C", 0.3333, 0.0, 0.123], ["C", 0.1667, 0.1667, 0.123], ["C", 0.3333, 0.5, 0.123], ["C", 0.5, 0.8333, 0.123], ["C", 0.5, 0.3333, 0.123], ["C", 0.6667, 0.6667, 0.123], ["C", 0.8333, 0.0, 0.123], ["C", 0.6667, 0.1667, 0.123], ["C", 0.8333, 0.5, 0.123], ["C", 0.0, 0.8333, 0.123], ["C", 0.0, 0.3333, 0.123], ["Si", 0.1667, 0.6667, 0.1639], ["Si", 0.3333, 0.0, 0.1639], ["Si", 0.1667, 0.1667, 0.1639], ["Si", 0.3333, 0.5, 0.1639], ["Si", 0.5, 0.8333, 0.1639], ["Si", 0.5, 0.3333, 0.1639], ["Si", 0.6667, 0.6667, 0.1639], ["Si", 0.8333, 0.0, 0.1639], ["Si", 0.6667, 0.1667, 0.1639], ["Si", 0.8333, 0.5, 0.1639], ["Si", 0.0, 0.8333, 0.1639], ["Si", 0.0, 0.3333, 0.1639], ["C", 1.0, 0.5, 0.1775], ["C", 0.1667, 0.8333, 0.1775], ["C", 0.0, 0.0, 0.1775], ["C", 0.1667, 0.3333, 0.1775], ["C", 0.3333, 0.6667, 0.1775], ["C", 0.3333, 0.1667, 0.1775], ["C", 0.5, 0.5, 0.1775], ["C", 0.6667, 0.8333, 0.1775], ["C", 0.5, 1.0, 0.1775], ["C", 0.6667, 0.3333, 0.1775], ["C", 0.8333, 0.6667, 0.1775], ["C", 0.8333, 0.1667, 0.1775], ["Si", 1.0, 0.5, 0.2186], ["Si", 0.1667, 0.8333, 0.2186], ["Si", 0.0, 0.0, 0.2186], ["Si", 0.1667, 0.3333, 0.2186], ["Si", 0.3333, 0.6667, 0.2186], ["Si", 0.3333, 0.1667, 0.2186], ["Si", 0.5, 0.5, 0.2186], ["Si", 0.6667, 0.8333, 0.2186], ["Si", 0.5, 1.0, 0.2186], ["Si", 0.6667, 0.3333, 0.2186], ["Si", 0.8333, 0.6667, 0.2186], ["Si", 0.8333, 0.1667, 0.2186], ["C", 0.1667, 0.6667, 0.2322], ["C", 0.3333, 0.0, 0.2322], ["C", 0.1667, 0.1667, 0.2322], ["C", 0.3333, 0.5, 0.2322], ["C", 0.5, 0.8333, 0.2322], ["C", 0.5, 0.3333, 0.2322], ["C", 0.6667, 0.6667, 0.2322], ["C", 0.8333, 0.0, 0.2322], ["C", 0.6667, 0.1667, 0.2322], ["C", 0.8333, 0.5, 0.2322], ["C", 0.0, 0.8333, 0.2322], ["C", 0.0, 0.3333, 0.2322], ["H", 0.1667, 0.6667, 0.2555], ["H", 0.3333, 0.0, 0.2555], ["H", 0.1667, 0.1667, 0.2555], ["H", 0.3333, 0.5, 0.2555], ["H", 0.5, 0.8333, 0.2555], ["H", 0.5, 0.3333, 0.2555], ["H", 0.6667, 0.6667, 0.2555], ["H", 0.8333, 0.0, 0.2555], ["H", 0.6667, 0.1667, 0.2555], ["H", 0.8333, 0.5, 0.2555], ["H", 0.0, 0.8333, 0.2555], ["H", 0.0, 0.3333, 0.2555], ["O", 0.8468, 0.0069, 0.6795], ["Si", 0.6036, 0.6561, 0.6529], ["O", 0.3684, 0.6638, 0.8659], ["O", 0.8448, 0.8596, 0.8153], ["O", 0.8359, 0.1454, 0.9659], ["Si", 0.8733, 0.1431, 0.8948], ["Ga", 0.5305, 0.6053, 0.7184], ["O", 0.7671, 0.1971, 0.8818], ["O", 0.01, 0.2617, 0.9138], ["N", 0.9912, 0.0061, 0.9606], ["Ga", 0.3714, 0.0353, 0.9365], ["Si", 0.6159, 0.4693, 0.835], ["O", 0.3296, 0.6707, 0.965], ["O", 0.3804, 0.2208, 0.7704], ["O", 0.8067, 0.6799, 0.7727], ["Ga", 0.5209, 0.9344, 0.8161], ["Ga", 0.2224, 0.3751, 0.701], ["O", 0.6997, 0.5971, 0.6678], ["Ga", 0.0757, 0.402, 0.9401], ["O", 0.3263, 0.4321, 0.7746], ["Si", 0.2561, 0.7327, 0.9427], ["O", 0.7292, 0.03, 0.8124], ["O", 0.6002, 0.3241, 0.8497], ["O", 0.5194, 0.0346, 0.6325], ["O", 0.7835, 0.6054, 0.8314], ["O", 0.0032, 0.4798, 0.6311], ["O", 0.1409, 0.3314, 0.6294], ["O", 0.2835, 0.7963, 0.692], ["O", 0.8109, 0.1578, 0.7226], ["O", 0.9118, 0.544, 0.7897], ["Ga", 0.9383, 0.5747, 0.9359], ["O", 0.5291, 0.5254, 0.8563], ["O", 0.3267, 0.2014, 0.6285], ["O", 0.5444, 0.1022, 0.7332], ["O", 0.3313, 0.5341, 0.7222], ["O", 0.4277, 0.7325, 0.8132], ["O", 0.4945, 0.6159, 0.9092], ["Si", 0.4602, 0.3928, 0.7717], ["O", 0.991, 0.7381, 0.9135], ["Ga", 0.0407, 0.8655, 0.9456], ["Ga", 0.3699, 0.8386, 0.8786], ["O", 0.1788, 0.0534, 0.6731], ["N", 0.9297, 0.0981, 0.8647], ["O", 0.1871, 0.497, 0.6746], ["Ga", 0.8503, 0.5388, 0.7515], ["O", 0.4882, 0.0132, 0.9642], ["Si", 0.003, 0.4781, 0.806], ["O", 0.7347, 0.7349, 0.7166], ["O", 0.8685, 0.6702, 0.9632], ["O", 0.55, 0.4437, 0.8024], ["Ga", 0.8472, 0.6846, 0.695], ["Si", 0.0659, 0.3969, 0.6511], ["O", 0.1469, 0.6096, 0.8237], ["Ga", 0.2063, 0.8194, 0.7836], ["Si", 0.8263, 0.0008, 0.9509], ["Si", 0.8581, 0.0015, 0.7972], ["O", 0.814, 0.4088, 0.9181], ["O", 0.0047, 0.1501, 0.8069], ["Ga", 0.8461, 0.9018, 0.8571], ["O", 0.3672, 0.8528, 0.919], ["Ga", 0.888, 0.1952, 0.8375], ["O", 0.95, 0.2781, 0.6723], ["N", 0.1894, 0.0076, 0.9164], ["Ga", 0.3367, 0.6906, 0.6715], ["Si", 0.834, 0.9848, 0.6448], ["O", 0.5032, 0.9922, 0.8558], ["Ga", 0.7332, 0.7848, 0.7543], ["Si", 0.5844, 0.1781, 0.6545], ["Si", 0.3238, 0.2006, 0.664], ["Si", 0.5228, 0.65, 0.8747], ["Ga", 0.3397, 0.6164, 0.7591], ["N", 0.9845, 0.9845, 0.6308], ["O", 0.2023, 0.8291, 0.8716], ["O", 0.3359, 0.6885, 0.6315], ["Si", 0.4648, 0.4753, 0.9285], ["O", 0.1565, 0.3262, 0.9652], ["O", 0.9834, 0.8663, 0.8682], ["O", 0.0724, 0.2081, 0.713], ["O", 0.5055, 0.5309, 0.6291], ["O", 0.6556, 0.8056, 0.8678], ["O", 0.3084, 0.345, 0.9197], ["Ga", 0.4028, 0.0749, 0.7574], ["O", 0.4566, 0.1791, 0.6722], ["O", 0.6625, 0.3143, 0.6313], ["O", 0.6848, 0.1946, 0.6817], ["O", 0.3201, 0.1551, 0.9638], ["O", 0.9659, 0.6627, 0.7224], ["O", 0.7593, 0.3754, 0.73], ["O", 0.9811, 0.4703, 0.9662], ["O", 0.6924, 0.8553, 0.965], ["O", 0.2193, 0.9278, 0.7481], ["O", 0.1689, 0.875, 0.6291], ["O", 0.0595, 0.8139, 0.8053], ["Si", 0.6501, 0.337, 0.9291], ["O", 0.0509, 0.3989, 0.7826], ["Ga", 0.1832, 0.7626, 0.7254], ["O", 0.5528, 0.4746, 0.7432], ["Si", 0.0795, 0.9223, 0.6515], ["N", 0.2109, 0.6804, 0.7597], ["O", 0.9811, 0.7805, 0.6686], ["O", 0.8991, 0.3626, 0.8302], ["O", 0.8194, 0.1165, 0.6284], ["O", 0.1382, 0.5885, 0.9242], ["Si", 0.099, 0.8692, 0.8895], ["Ga", 0.1866, 0.1718, 0.9364], ["Ga", 0.5986, 0.1852, 0.8719], ["O", 0.2521, 0.4383, 0.8301], ["O", 0.5041, 0.672, 0.6785], ["O", 0.3432, 0.3429, 0.679], ["O", 0.537, 0.1803, 0.9129], ["N", 0.6875, 0.8211, 0.6333], ["N", 0.1772, 0.8152, 0.9624], ["Ga", 0.1628, 0.3305, 0.7972], ["O", 0.5394, 0.7243, 0.7524], ["O", 0.5941, 0.4456, 0.9197], ["Si", 0.2943, 0.6045, 0.8316], ["O", 0.486, 0.5076, 0.9634], ["Si", 0.9189, 0.1603, 0.6981], ["Si", 0.6934, 0.2118, 0.7178], ["Si", 0.8868, 0.7119, 0.8051], ["O", 0.404, 0.9718, 0.7929], ["O", 0.8436, 0.9711, 0.7637], ["O", 0.6502, 0.3244, 0.9642], ["O", 0.7974, 0.0021, 0.917]]}, "definitions": "The barrier for holes is the channel's valence edge less the insulator's, and that for electrons is the insulator's conduction edge less the channel's. By our own rule, the glass's valence edge passes over one filled level for every 20 anions, which in oxides usually puts it 0.2 to 0.7 eV under the highest, and with nitrogen can put it further. Its conduction edge passes over up to as many empty levels that are spread over fewer than ten atoms.", "run_times": ["r²SCAN and HSE06 on the channel's crystal (8 atoms): 8 s on 16 vCPUs (Intel Xeon).", "melt, quench and vibrations of the glass with PET-MAD, 6 runs (123 atoms): 1,172 to 3,433 s each on 4 vCPUs (AMD EPYC, Intel Xeon).", "r²SCAN relaxation of the glass in the DFT code, 6 runs (123 atoms): 211 to 495 s each on 16 vCPUs (AMD EPYC, Intel Xeon).", "levels of the glass in the DFT code, once with HSE06 and twice with dielectric-dependent PBE0, 6 runs (123 atoms): 395 to 811 s each on 16 vCPUs (AMD EPYC, Intel Xeon).", "melt and quench of the insulator on the channel with PET-MAD, 10 runs (292 atoms): 1,325 to 2,921 s each on 16 vCPUs (AMD EPYC).", "r²SCAN relaxation of the stack in the DFT code, 10 runs (388 atoms): 218 to 631 s each on 16 vCPUs (Intel Xeon)."]}